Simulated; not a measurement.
{"material": "amorphous C₅₇H₂₈Si₁₅ at 2.351 g/cm³", "family": "covalent amorphous films", "design": {"base": "C", "second": "H", "second_percent": 28, "third": "Si", "third_percent": 15, "fourth": null, "fourth_percent": 0, "packing": 92}, "nominal_atomic_percent": {"C": 57.0, "H": 28.0, "Si": 15.0}, "method": "One cell of this glass, which learned potentials quenched from the melt and DFT then relaxed. One cell's values scatter about the glass's. Springs hindered gas molecules from forming while it was hot, and where there is Si they also hinder any O from bonding to C or H. The density is an input. So fast a quench leaves far more dangling bonds than a real film has, and the composition may really crystallise or unmix. VASP then calculated the cells in r²SCAN+rVV10 at one k-point, without spin. A cell counts as relaxed if no force is over 0.15 eV/Å. A learned potential proposes how the ions follow a strain or a field, and directions in which it slides are pinned. That can leave one cell's modulus a fifth too high. The moduli are Voigt's averages, an upper bound. Neighbours are counted within 0.4 Å of the sum of their covalent radii but not across four-membered rings, and their means are over the atoms other than hydrogen. The mean bond length averages each kind of bond's median, and leaves out bonds to hydrogen. The formation energy is from the elements' crystals and molecules, whose runs had their own cutoff and k-meshes, with no correction. The electrons' responses are plain r²SCAN's. The spectrum is of independent electrons on a finer mesh, with the empty bands raised by HSE06's shift. The index is at 633 nm, from ε∞ in a finite field, with that spectrum's dispersion. A defect's absorption can pull a cell's index below √ε∞.", "check_against_measurements": {"summary": "Against measurements on deposited films, at their measured densities, this method's mean error, and its root-mean-square error in a change, were: Young's modulus 15% high and 31% (9 cases, and 4 with no value); index 31% high and 76% (10 cases, and 7 with no value); dielectric constant κ 4% low and 23% (13 cases, and 1 with no value). Over amorphous materials of all sorts, they were 1% high and 2% for 50 bond lengths, and 1% high and 13% for 53 coordination numbers. The index did no better than predicting no change. No formation energy or thermal conductivity was compared.", "properties": {"Young's modulus": {"bar": "missed, with an error in a change of 31%, against a bar of 22% and 143% for predicting no change", "least_change_taken_as_resolved": "37%"}, "dielectric constant κ": {"bar": "missed, with an error in a change of 23%, against a bar of 15% and 40% for predicting no change", "least_change_taken_as_resolved": "27%"}, "mean bond length": {"bar": "missed, with an error in a change of 2.7% among films, against a bar of 2% and 22% for predicting no change", "least_change_taken_as_resolved": "4%"}, "mean coordination number": {"bar": "missed, with an error in a change of 13% (15% among films), against a bar of 10% and 69% for predicting no change", "least_change_taken_as_resolved": "17%"}}, "failed": {"refractive index": "an error in a change of 76%, against a bar of 3.5% and 18% for predicting no change"}}, "atoms_in_the_cell": {"C": 70, "H": 34, "Si": 19}, "density_g_per_cm3": 2.351, "youngs_modulus_gpa": 171.992, "mean_coordination": 3.551, "mean_bond_length_angstrom": 1.691, "formation_energy_ev_per_atom": 0.33, "pressure_gpa": 8.329, "bulk_modulus_gpa": 140.99, "shear_modulus_gpa": 66.32, "hse06_gap_between_levels_at_gamma_ev": 0.207, "failures": ["It gave no response to a field. Its gap in r²SCAN is under 0.25 eV, which is too narrow for a finite field."], "structure_from_the_learned_potential": {"cubic_cell_side_angstrom": 9.983, "positions_angstrom": {"C": [[0.805, 3.031, 2.45], [6.951, 1.665, 0.736], [4.685, 3.745, 4.424], [0.516, 7.169, 6.537], [0.408, 3.926, 3.738], [9.211, 3.274, 5.665], [1.38, 0.473, 3.128], [3.416, 0.031, 4.786], [4.149, 4.503, 9.469], [8.219, 7.713, 5.413], [5.173, 2.444, 5.078], [1.828, 3.696, 0.257], [8.654, 6.299, 8.573], [8.632, 1.481, 2.458], [6.06, 5.498, 8.156], [4.797, 4.887, 5.419], [9.799, 7.473, 1.411], [1.568, 5.325, 2.196], [1.54, 7.609, 5.677], [0.504, 3.566, 6.144], [1.848, 7.205, 9.947], [2.973, 7.295, 5.966], [0.856, 9.716, 1.899], [4.501, 1.97, 2.293], [9.105, 3.603, 4.336], [6.828, 5.002, 9.223], [4.651, 5.209, 8.19], [7.087, 8.404, 0.925], [7.508, 2.514, 7.382], [7.424, 2.974, 0.475], [9.019, 7.02, 6.308], [9.533, 2.47, 1.68], [5.104, 3.385, 9.814], [2.377, 3.887, 7.865], [9.35, 0.041, 9.102], [1.543, 4.072, 1.58], [1.894, 1.884, 2.814], [6.729, 6.048, 6.953], [0.689, 9.901, 9.344], [0.947, 3.538, 7.546], [9.861, 6.923, 8.88], [2.717, 4.083, 9.207], [1.326, 3.959, 5.004], [8.197, 6.319, 7.246], [0.429, 7.232, 0.143], [6.919, 9.565, 1.899], [9.552, 0.018, 6.699], [2.117, 7.092, 8.588], [8.643, 8.302, 4.209], [6.406, 3.803, 9.857], [6.314, 5.174, 5.707], [8.091, 5.443, 9.515], [7.309, 0.159, 7.751], [1.285, 0.042, 0.607], [9.922, 8.382, 3.696], [8.94, 4.842, 0.588], [6.684, 8.811, 7.851], [6.668, 1.339, 7.624], [0.13, 8.547, 2.24], [2.339, 9.431, 3.832], [5.222, 1.274, 7.341], [0.873, 7.013, 7.902], [4.495, 2.279, 6.444], [7.572, 0.874, 1.617], [3.051, 1.794, 1.827], [8.787, 0.089, 7.803], [0.455, 5.336, 3.176], [8.624, 3.44, 0.923], [8.176, 2.469, 6.242], [1.326, 8.194, 4.316]], "H": [[8.701, 0.157, 9.947], [2.207, 3.319, 4.969], [0.531, 6.043, 3.994], [2.871, 2.518, 1.03], [6.131, 0.23, 4.136], [1.748, 4.971, 5.127], [7.343, 8.802, 9.939], [5.198, 0.341, 6.724], [1.362, 9.837, 8.501], [3.613, 3.613, 4.236], [8.089, 2.009, 3.248], [1.167, 2.895, 9.921], [1.611, 1.61, 6.093], [9.978, 1.843, 0.899], [0.627, 9.826, 6.778], [6.652, 3.666, 2.623], [1.739, 7.384, 3.676], [2.329, 2.233, 3.744], [6.759, 5.624, 4.813], [9.969, 4.927, 0.23], [6.249, 2.508, 5.199], [0.665, 2.559, 7.973], [7.411, 8.161, 8.334], [9.151, 0.067, 5.707], [0.572, 0.584, 3.857], [5.841, 9.807, 1.833], [6.81, 4.22, 5.829], [7.937, 1.636, 5.584], [7.922, 7.774, 1.196], [7.636, 3.334, 8.065], [0.301, 4.229, 8.112], [8.167, 3.676, 3.814], [9.181, 0.711, 2.961], [7.718, 5.987, 2.778]], "Si": [[3.983, 4.04, 6.911], [5.223, 7.467, 3.299], [4.345, 8.442, 5.381], [7.011, 8.865, 3.578], [6.498, 7.866, 6.261], [3.437, 8.629, 2.397], [5.43, 7.537, 0.772], [3.08, 0.268, 0.763], [4.537, 5.449, 1.135], [5.183, 3.742, 2.637], [4.749, 1.08, 3.915], [9.032, 5.945, 2.107], [3.863, 0.475, 8.512], [2.97, 1.09, 6.334], [3.64, 6.854, 7.687], [2.637, 6.675, 1.532], [4.983, 8.454, 8.641], [5.138, 1.671, 0.536], [3.745, 6.173, 4.539]]}}, "structure_relaxed_by_dft": {"cubic_cell_side_angstrom": 9.983, "positions_angstrom": {"C": [[0.804, 3.023, 2.449], [6.975, 1.636, 0.762], [4.608, 3.759, 4.425], [0.52, 7.101, 6.545], [0.427, 3.91, 3.73], [9.178, 3.285, 5.646], [1.36, 0.458, 3.118], [3.377, 0.052, 4.79], [4.132, 4.454, 9.472], [8.283, 7.618, 5.421], [5.089, 2.462, 5.079], [1.804, 3.684, 0.248], [8.643, 6.259, 8.598], [8.664, 1.473, 2.474], [6.083, 5.385, 8.153], [4.752, 4.905, 5.422], [9.787, 7.444, 1.43], [1.618, 5.308, 2.219], [1.543, 7.583, 5.698], [0.479, 3.566, 6.128], [1.846, 7.213, 9.974], [2.976, 7.305, 5.999], [0.831, 9.693, 1.888], [4.47, 1.968, 2.277], [9.106, 3.621, 4.311], [6.806, 5.016, 9.32], [4.646, 5.139, 8.187], [7.122, 8.405, 0.938], [7.509, 2.562, 7.41], [7.433, 2.956, 0.498], [9.024, 6.916, 6.322], [9.541, 2.457, 1.686], [5.108, 3.333, 9.813], [2.335, 3.923, 7.85], [9.345, 9.933, 9.064], [1.547, 4.067, 1.582], [1.883, 1.867, 2.798], [6.818, 5.757, 7.014], [0.688, 9.915, 9.322], [0.896, 3.653, 7.534], [9.863, 6.882, 8.896], [2.698, 4.058, 9.192], [1.334, 3.913, 4.984], [8.169, 6.218, 7.278], [0.426, 7.204, 0.163], [6.968, 9.54, 1.96], [9.537, 0.068, 6.632], [2.127, 7.072, 8.608], [8.738, 8.177, 4.202], [6.402, 3.778, 9.898], [6.279, 5.217, 5.673], [8.086, 5.423, 9.562], [7.331, 0.209, 7.75], [1.248, 0.04, 0.601], [0.009, 8.312, 3.698], [8.942, 4.826, 0.629], [6.721, 8.837, 7.785], [6.667, 1.388, 7.651], [0.145, 8.511, 2.248], [2.332, 9.426, 3.819], [5.213, 1.303, 7.37], [0.889, 6.968, 7.917], [4.443, 2.277, 6.471], [7.601, 0.857, 1.654], [3.033, 1.78, 1.799], [8.803, 0.112, 7.76], [0.489, 5.345, 3.197], [8.626, 3.429, 0.94], [8.11, 2.531, 6.229], [1.386, 8.181, 4.315]], "H": [[8.669, 9.966, 9.902], [2.156, 3.206, 4.968], [0.582, 6.023, 4.042], [2.865, 2.517, 1.006], [6.092, 0.448, 3.928], [1.815, 4.902, 5.108], [7.259, 8.849, 9.943], [5.194, 0.36, 6.77], [1.38, 9.951, 8.486], [3.533, 3.657, 4.236], [8.138, 2.018, 3.286], [1.156, 2.867, 9.917], [1.557, 1.613, 6.243], [9.982, 1.843, 0.888], [0.599, 9.787, 6.667], [6.619, 3.672, 2.671], [1.857, 7.354, 3.718], [2.336, 2.206, 3.728], [6.639, 5.808, 4.824], [9.976, 4.912, 0.277], [6.169, 2.533, 5.19], [0.501, 2.761, 8.059], [7.487, 8.145, 8.139], [9.105, 0.205, 5.653], [0.56, 0.567, 3.861], [5.888, 9.778, 1.912], [6.797, 4.257, 5.591], [7.79, 1.739, 5.552], [8.009, 7.8, 1.11], [7.74, 3.322, 8.138], [0.308, 4.481, 7.984], [8.168, 3.774, 3.789], [9.215, 0.712, 2.996], [7.698, 5.956, 2.817]], "Si": [[3.955, 4.032, 6.915], [5.251, 7.539, 3.349], [4.302, 8.506, 5.414], [7.12, 8.898, 3.69], [6.587, 8.396, 5.951], [3.45, 8.638, 2.395], [5.515, 7.433, 0.824], [3.053, 0.263, 0.72], [4.512, 5.416, 1.112], [5.139, 3.737, 2.646], [4.74, 1.087, 3.897], [9.03, 5.922, 2.158], [3.922, 0.387, 8.552], [2.933, 1.062, 6.374], [3.67, 6.815, 7.72], [2.656, 6.673, 1.532], [5.063, 8.389, 8.65], [5.177, 1.622, 0.544], [3.773, 6.229, 4.549]]}}, "run_times": ["melt and quenches on learned NEPs in LAMMPS, and an anneal on PET-MAD-S 1.6, 6 runs (121 to 123 atoms): 8,488 to 9,180 s each on 4 vCPUs (AMD EPYC).", "r²SCAN+rVV10 relaxation in VASP, 5 runs (121 to 123 atoms): 341 to 577 s each on 16 vCPUs (AMD EPYC, Intel Xeon).", "r²SCAN response to a field in VASP, with no result, 3 runs: 57 to 111 s each on 16 vCPUs (AMD EPYC).", "r²SCAN+rVV10 elastic constants in VASP, 5 runs (121 to 123 atoms): 804 to 1,715 s each on 16 vCPUs (AMD EPYC).", "HSE06 levels in VASP, 4 runs (121 to 123 atoms): 53 to 522 s each on 16 vCPUs (AMD EPYC, Intel Xeon).", "r²SCAN optical spectrum in VASP, 4 runs (121 to 123 atoms): 281 to 674 s each on 16 vCPUs (AMD EPYC).", "r²SCAN response to a field in VASP (121 atoms): 1,137 s on 16 vCPUs (Intel Xeon).", "r²SCAN+rVV10 force constants in VASP (121 atoms): 1,129 s on 16 vCPUs (AMD EPYC)."]}